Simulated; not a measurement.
{"material": "amorphous B₅₅C₄₅ at 1.719 g/cm³", "nominal_atomic_percent": {"B": 55.0, "C": 45.0}, "how_its_cells_were_made": "Learned potentials (NEPs) cooled 6 melts of about 100 atoms (starting temperature 2900 to 3300 K) at 6.3 to 7.2 K/ps, at the stated density. Of several coolings of each, the amorphous one of lowest energy was annealed by the learned potential PET-MAD. The amorphous ones were 6 from NEP89. VASP, in r²SCAN+rVV10 without spin, then relaxed each glass's atoms at 0 K. Springs hindered gas molecules from forming while it was hot. The density is an input. So fast a quench leaves far more dangling bonds than a real film has, and the composition may really crystallise or unmix.", "remarks": ["Some of these results are doubtful; see the notes after them."], "cell": "Number 3 of 4. One cell's values scatter about the glass's.", "atoms_in_the_cell": {"B": 54, "C": 44}, "structure": {"method": "A learned potential's quench, last relaxed in r²SCAN+rVV10 by our DFT code.", "cubic_cell_side_angstrom": 10.242, "positions_angstrom": {"B": [[2.57, 1.48, 0.4], [0.06, 2.63, 5.22], [7.99, 3.69, 4.98], [6.51, 4.72, 5.78], [7.93, 5.96, 7.81], [3.37, 7.89, 2.5], [8.39, 8.51, 7.52], [7.71, 8.63, 2.07], [0.45, 3.12, 1.19], [10.2, 0.54, 7.48], [9.18, 6.35, 6.23], [5.98, 1.39, 8.4], [8.54, 6.56, 0.39], [8.7, 5.31, 4.73], [3.21, 1.99, 1.82], [2.59, 0.23, 8.8], [9.88, 7.13, 9.12], [8.58, 9.12, 9.89], [2.0, 6.34, 6.45], [6.78, 0.51, 0.85], [6.46, 0.61, 3.46], [7.24, 3.47, 8.2], [8.77, 1.79, 10.0], [9.03, 4.55, 9.8], [8.93, 4.04, 3.58], [6.41, 2.08, 5.76], [1.98, 6.73, 2.08], [6.87, 2.99, 0.66], [0.7, 8.18, 2.21], [4.85, 0.96, 4.34], [10.03, 7.73, 0.93], [3.57, 9.01, 4.22], [1.49, 7.99, 6.32], [8.55, 4.57, 6.35], [8.85, 8.34, 3.66], [6.56, 9.78, 6.13], [2.3, 1.37, 4.4], [0.16, 4.7, 4.27], [2.19, 6.65, 3.75], [6.11, 8.63, 3.1], [1.21, 5.82, 4.83], [1.33, 9.31, 7.26], [0.87, 7.65, 4.6], [6.56, 7.25, 6.11], [1.49, 8.56, 0.28], [7.51, 6.53, 4.3], [7.26, 0.27, 8.52], [0.99, 5.95, 0.88], [3.52, 10.03, 6.23], [9.01, 5.21, 1.34], [3.22, 6.36, 5.04], [3.2, 7.56, 6.26], [4.82, 6.69, 4.45], [6.3, 3.01, 3.38]], "C": [[9.43, 8.56, 8.65], [0.51, 6.74, 5.99], [8.81, 5.94, 9.1], [6.16, 6.15, 5.05], [5.68, 1.72, 0.63], [1.09, 0.98, 0.13], [3.62, 0.99, 9.63], [5.67, 8.53, 6.33], [0.8, 7.14, 10.07], [8.4, 8.08, 0.79], [0.06, 4.57, 0.73], [8.74, 0.71, 7.05], [9.02, 3.02, 6.09], [0.1, 3.28, 3.72], [0.29, 9.58, 8.42], [2.43, 0.24, 7.22], [6.76, 2.22, 7.34], [7.99, 7.24, 6.79], [3.49, 0.3, 4.71], [1.03, 2.8, 2.69], [4.76, 1.83, 1.8], [0.02, 8.4, 3.61], [1.28, 9.92, 9.59], [4.97, 1.4, 9.54], [6.83, 9.89, 2.2], [8.27, 1.97, 6.8], [0.01, 1.84, 0.32], [2.21, 2.08, 3.01], [7.03, 3.59, 2.09], [7.97, 3.26, 9.67], [1.22, 1.64, 5.49], [5.37, 1.73, 3.1], [4.32, 8.67, 6.49], [6.44, 3.37, 4.92], [4.68, 8.03, 3.44], [2.26, 8.3, 1.63], [6.3, 0.63, 5.05], [8.17, 4.36, 2.26], [7.72, 9.86, 7.17], [1.24, 1.03, 6.74], [7.91, 0.34, 9.96], [7.44, 7.9, 3.53], [7.16, 4.72, 7.29], [2.51, 7.96, 4.78]]}}, "density": {"method": "It's an input.", "g_per_cm3": 1.72}, "pressure": {"method": "The static pressure at that density, in r²SCAN+rVV10 by our DFT code.", "known_error": "It was within 1.5 GPa of VASP's in 19 films. It depends on the quench, and isn't a prediction of a deposited film's stress.", "gpa": -4.1}, "thermal_conductivity": {"method": "Calculated by the harmonic theory of Allen and Feldman, in r²SCAN+rVV10 without spin, by our plane-wave PAW DFT code. That relaxed the cell's atoms again at its volume, to 0.003 eV/Å, and found its force constants by perturbation theory, at 500 eV and the k-point (¼, ¼, ¼). They were interpolated to 4×4×4 wavevectors. The long-ranged forces of the Born charges are left out in this cell, where the filled and empty levels at that k-point, which may be a defect's, lie within 0.5 eV, and the levels there are smeared by 0.05 eV. A mode's diffusivity sums its couplings to the others by the heat flux, and we gave that sum's delta function a Gaussian's standard deviation of 2.3 meV, which is four spacings of the lower half of the modes. The modes have Bose–Einstein statistics, and the structure is frozen at every temperature. Anharmonicity, the long free paths of sound waves, any electrons' heat and a film's interfaces are left out.", "known_error": "It failed its check, and can read far too low. For 17 films of silicon nitride, silicon and carbon at room temperature, it gave a median 0.7 of the measured value, and 0.4 to 1.0 for eight in ten. It told them apart no better than one constant does. Hydrogenated silicon came out at a third of the measured value, and a bulk diamond-like carbon at under a tenth. Three carbon films read 0.8 to 1.5 at room temperature, and 0.4 to 0.9 at 100 K.", "cautions": ["Some of these results are doubtful; see the notes after them."], "at_300_k_w_per_m_k": 1.28, "along_x_y_and_z_at_300_k_w_per_m_k": [1.34, 1.18, 1.32], "by_temperature_w_per_m_k": {"100 K": 0.348, "150 K": 0.616, "200 K": 0.875, "250 K": 1.1, "300 K": 1.28, "400 K": 1.54, "500 K": 1.7, "600 K": 1.81}, "notes_on_the_results": {"cautions": ["In this cell, halving or doubling the Gaussian changes the value at 100 K by 16%."]}}, "notes_on_the_results": {"remarks": ["At this density 2 of the 6 melts ended with a large hole, or with no network that runs through the cell in all three directions, and are left out.", "The cells that count have small voids, as 4% of their volume lies over 2.5 Å from any atom."]}, "run_times": ["r²SCAN+rVV10 relaxation, perturbation theory and Allen–Feldman sums in our DFT code (98 atoms): 367 s on 16 vCPUs (AMD EPYC)."]}